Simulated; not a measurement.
{"formula": "C22H15ClN2", "space_group": "P-1", "property": "Bader charges", "method": {"name": "r²SCAN+rVV10, with Bader's analysis of the density", "program": "our DFT code", "known_error": "In our tests on over 100 crystals, our DFT code's and VASP's mean charges of an element differed by 0.01 e in the median, and by about 0.3 e at most, in perchlorates, where our DFT code's match a calculation with all the electrons."}, "notes": ["Sites are numbered by element in the order of the structure's list, and are given only where an element's atoms differ by 0.05 e or more.", "A Bader charge is not an oxidation state: in a salt it's usually smaller, and in an alloy it also counts how the atoms share the space.", "Our own script averages the atoms' charges, and gives any maximum of the density on a bond between two like atoms of a non-metal or metalloid to those atoms.", "The remaining notes are on the crystal's structure and ground state.", "In a crystal of molecules, the gap in r²SCAN+rVV10 was typically 35 to 45% narrower than by G₀W₀ in our tests."], "values": {"mean_charges_e": {"C": 0.09, "H": 0.07, "N": -1.33, "Cl": -0.26}, "charges_of_unlike_sites_e": {"C1": 0.04, "C2": 0.37, "C3": -0.04, "C4": -0.04, "C5": -0.03, "C6": 0.01, "C7": 0.04, "C8": 0.37, "C9": 0.11, "C10": 0.0, "C11": 0.01, "C12": 0.02, "C13": 0.36, "C14": -0.04, "C15": 0.89, "C16": -0.05, "C17": 0.01, "C18": 0.0, "C19": -0.04, "C20": -0.02, "C21": -0.04, "C22": -0.04, "H1": 0.05, "H2": 0.12, "H3": 0.05, "H4": 0.07, "H5": 0.06, "H6": 0.06, "H7": 0.06, "H8": 0.04, "H9": 0.1, "H10": 0.07, "H11": 0.06, "H12": 0.07, "H13": 0.05, "H14": 0.07, "H15": 0.11, "N1": -1.36, "N2": -1.3}, "mean_basin_volumes_Å3": {"C": 10.5, "H": 6.4, "N": 16.6, "Cl": 30.0}}, "structure": {"cell": {"a": 8.442, "b": 10.098, "c": 10.643, "alpha": 110.88, "beta": 90.3, "gamma": 107.44}, "sites": [["C", "2i", 0.0012, 0.4625, 0.1885], ["C", "2i", 0.0325, 0.5799, 0.3127], ["C", "2i", 0.035, 0.9616, 0.1976], ["C", "2i", 0.0551, 0.8287, 0.7872], ["C", "2i", 0.0805, 0.9622, 0.7676], ["C", "2i", 0.0843, 0.2308, 0.1564], ["C", "2i", 0.1154, 0.3744, 0.1324], ["C", "2i", 0.1245, 0.2473, 0.5709], ["C", "2i", 0.1506, 0.5493, 0.8798], ["C", "2i", 0.1746, 0.0178, 0.1406], ["C", "2i", 0.1742, 0.6424, 0.4186], ["C", "2i", 0.1966, 0.1501, 0.1202], ["C", "2i", 0.2115, 0.4376, 0.7948], ["C", "2i", 0.2283, 0.5483, 0.4656], ["C", "2i", 0.2268, 0.6479, 0.0103], ["C", "2i", 0.2597, 0.7968, 0.4744], ["C", "2i", 0.2638, 0.2082, 0.5801], ["C", "2i", 0.3537, 0.3962, 0.8048], ["C", "2i", 0.3615, 0.6073, 0.568], ["C", "2i", 0.3807, 0.2823, 0.6987], ["C", "2i", 0.3914, 0.8556, 0.5777], ["C", "2i", 0.4415, 0.761, 0.6256], ["H", "2i", 0.0169, 0.8576, 0.2126], ["H", "2i", 0.0331, 0.1959, 0.4817], ["H", "2i", 0.1095, 0.3474, 0.0226], ["H", "2i", 0.1455, 0.7695, 0.7588], ["H", "2i", 0.1633, 0.4286, 0.4223], ["H", "2i", 0.1914, 1.0072, 0.726], ["H", "2i", 0.2445, 0.4459, 0.1742], ["H", "2i", 0.223, 0.8698, 0.4346], ["H", "2i", 0.2648, 0.9591, 0.1115], ["H", "2i", 0.2839, 0.121, 0.4934], ["H", "2i", 0.4024, 0.5333, 0.6035], ["H", "2i", 0.4419, 0.457, 0.8962], ["H", "2i", 0.4561, 0.9755, 0.6213], ["H", "2i", 0.4562, 0.193, 0.2935], ["H", "2i", 0.4915, 0.2512, 0.7063], ["N", "2i", 0.0968, 0.3595, 0.6776], ["N", "2i", 0.2911, 0.7278, 0.1191], ["Cl", "2i", 0.3719, 0.2147, 0.0461]], "relaxed_in": "r²SCAN+rVV10", "starting_structure": "a measured one from the Crystallography Open Database"}, "ground_state": {"method": "r²SCAN+rVV10", "program": "our DFT code", "energy_above_hull_meV_per_atom": 237, "magnetic_order": "none"}, "notes_on_the_results": {"notes": ["The basins leave out 3% of the cell, where the density is under 0.001 electrons per bohr³.", "The remaining notes are on the crystal's structure and ground state.", "Its volume ends 7% smaller than in the measured structure from which it began. The calculation leaves out thermal and zero-point expansion."]}, "run_times": {"this_property": ["Our DFT code, r²SCAN+rVV10 single point with Bader charges (80 atoms, 60 k-points): 51 s on 16 vCPUs (Intel Xeon)."]}}